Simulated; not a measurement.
{"formula": "Ba2Pd2Zn3", "space_group": "C2/m", "property": "orbital make-up of the electronic states", "method": {"name": "r²SCAN, with Löwdin's projections of the states", "program": "our DFT code", "known_error": "In our tests on 61 crystals, our DFT code and VASP agreed within 0.05 eV on a centre and 1 point on a share nine times in ten, but another choice of orbitals often changes a share by 10 to 60% of itself, and typically moves a centre by 0.1 eV, or by 0.3 for an early metal's d and 0.7 for a metal's p."}, "notes": ["Our DFT code projects the states on free atoms' orbitals, made orthogonal by Löwdin's method, and our own script averages over energy, so counts and shares are approximate.", "A shell's centre is the mean energy of the middle 80% of its filled states, over all its element's atoms, and its marks are the means around their 10% and 90% points. Its count includes its share of the bonds, so a formally empty shell has one too.", "In our tests against measurement (in arXiv:1505.05245 and arXiv:2007.11150), r²SCAN put the d states of Zn and Cd 1.6 to 3.2 eV too high.", "Energies are from the Fermi level, and states are counted down to −12 eV, or −17 for Ba 5p and Zn 3d. A shell may have gaps between its marks, so its centre is a mean and needn't be a level. Weight in a distant band can pull a mark far out, and the centre too.", "Densities of states are of both spins, and are converged to about 5%, except beside narrow peaks and in dips. Those at the Fermi level are averaged over about 0.1 eV, so beside a steep edge they take in its tail.", "The empty d shell of Ba is projected on for the shares, and not for the counts.", "The d shell of Ba is wide enough to take in part of the neighbours' states, so its weight at the Fermi level can be too high.", "These states are calculated without spin–orbit coupling, which would split Ba 5p."], "caution": "Some of these results are doubtful; see the notes after them.", "values": {"filled_shells": {"Ba 5p": {"electrons_per_atom": 6.0, "centre_eV": -14.06, "lower_mark_eV": -14.5, "upper_mark_eV": -13.7}, "Pd 4d": {"electrons_per_atom": 9.6, "centre_eV": -3.02, "lower_mark_eV": -4.2, "upper_mark_eV": -2.2}, "Zn 3d": {"electrons_per_atom": 10.0, "centre_eV": -7.28, "lower_mark_eV": -7.6, "upper_mark_eV": -7.0}}, "states_at_the_fermi_level_per_eV_per_atom": 0.46, "mean_states_per_eV_per_atom_in_ranges_from_the_fermi_level": {"−1.5 to 0 eV": 0.44, "−0.3 to 0 eV": 0.5, "0 to 0.3 eV": 0.44, "0 to 1.5 eV": 0.59}, "shares_at_the_fermi_level_percent": {"Ba 5d": 45, "Pd 4d": 8, "Zn 3d": 1, "the rest": 47}, "states_at_the_fermi_level_per_eV_per_atom_of_its_element": {"Ba 5d": 0.71, "Pd 4d": 0.12, "Zn 3d": 0.007}}, "structure": {"cell": {"a": 11.486, "b": 4.153, "c": 7.906, "beta": 118.74}, "sites": [["Ba", "4i", 0.3668, 0, 0.2455], ["Pd", "4i", 0.3775, 0, 0.7968], ["Zn", "2a", 0, 0, 0], ["Zn", "4i", 0.165, 0, 0.4331]], "relaxed_in": "r²SCAN", "starting_structure": "a calculated one from the Alexandria database"}, "ground_state": {"method": "r²SCAN", "program": "our DFT code", "energy_above_hull_meV_per_atom": 20, "magnetic_order": "none"}, "notes_on_the_results": {"notes": ["Within 1.5 eV of the Fermi level the density of states, per eV and atom and averaged over about 0.1 eV, is highest (0.82) at +1.30 eV. Within 1.5 eV of the Fermi level it is lowest (0.33) at −0.40 eV.", "The rest of the states lies in shells that aren't named, such as most elements' outer s, or in no orbital, as between the atoms. At the Fermi level it is so large that the named shells are a poor description. Most metals' empty p shells aren't projected on, so their neighbours' counts and shares take in part of that weight."]}, "run_times": {"this_property": ["Our DFT code, r²SCAN single point with density of states, 2 runs (7 atoms, 10×10×10 k-mesh, 18×18×18 k-mesh for the density of states): 82 to 93 s each on 16 vCPUs (AMD EPYC).", "Of these, the runs added for the analysis of the shells (methods run: r²SCAN) used 22 vCPU-minutes.", "Of these, the runs added for the analysis of the Fermi level (methods run: r²SCAN) used 25 vCPU-minutes.", "A calculation may also rest on runs that weren't added for it."]}}